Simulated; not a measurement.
{"formula": "BaTaS3", "space_group": "Pm-3m", "property": "orbital make-up of the electronic states", "method": {"name": "r²SCAN, with Löwdin's projections of the states", "program": "our DFT code", "known_error": "In our tests on 61 crystals, our DFT code and VASP agreed within 0.05 eV on a centre and 1 point on a share nine times in ten, but another choice of orbitals often changes a share by 10 to 60% of itself, and typically moves a centre by 0.1 eV, or by 0.3 for an early metal's d and 0.7 for a metal's p."}, "notes": ["Our DFT code projects the states on free atoms' orbitals, made orthogonal by Löwdin's method, and our own script averages over energy, so counts and shares are approximate.", "A shell's centre is the mean energy of the middle 80% of its filled states, over all its element's atoms, and its marks are the means around their 10% and 90% points. Its count includes its share of the bonds, so a formally empty shell has one too.", "Energies are from the Fermi level, and states are counted down to −17 eV. A shell may have gaps between its marks, so its centre is a mean and needn't be a level. Weight in a distant band can pull a mark far out, and the centre too.", "Densities of states are of both spins, and are converged to about 5%, except beside narrow peaks and in dips. Those at the Fermi level are averaged over about 0.1 eV, so beside a steep edge they take in its tail.", "The rest of the states lies in shells that aren't named, such as most elements' outer s, or in no orbital, as between the atoms. Most metals' empty p shells aren't projected on, so their neighbours' counts and shares take in part of that weight.", "The empty d shell of Ba is projected on for the shares, and not for the counts.", "The d shell of Ba is wide enough to take in part of the neighbours' states, so its weight at the Fermi level can be too high.", "These states are calculated without spin–orbit coupling, which would split Ba 5p and Ta 5d."], "structure": {"cell": {"a": 4.86}, "sites": [["Ba", "1a", 0, 0, 0], ["Ta", "1b", 0.5, 0.5, 0.5], ["S", "3c", 0, 0.5, 0.5]], "relaxed_in": "r²SCAN", "starting_structure": "a calculated one from the Alexandria database"}, "values": {"filled_shells": {"Ba 5p": {"electrons_per_atom": 6.0, "centre_eV": -13.97, "lower_mark_eV": -14.7, "upper_mark_eV": -13.3}, "Ta 5d": {"electrons_per_atom": 3.9, "centre_eV": null, "lower_mark_eV": null, "upper_mark_eV": -0.5}, "S 3p": {"electrons_per_atom": 4.9, "centre_eV": -4.06, "lower_mark_eV": -6.1, "upper_mark_eV": -2.1}}, "states_at_the_fermi_level_per_eV_per_atom": 0.25, "mean_states_per_eV_per_atom_in_ranges_from_the_fermi_level": {"−1.5 to 0 eV": 0.14, "−0.3 to 0 eV": 0.23, "0 to 0.3 eV": 0.28, "0 to 1.5 eV": 0.56}, "shares_at_the_fermi_level_percent": {"Ta 5d": 68, "S 3p": 21, "Ba 5d": 5, "the rest": 5}, "states_at_the_fermi_level_per_eV_per_atom_of_its_element": {"Ba 5d": 0.062, "Ta 5d": 0.85, "S 3p": 0.088}}, "ground_state": {"method": "r²SCAN", "program": "our DFT code", "energy_above_hull_meV_per_atom": 77, "magnetic_order": "none"}, "notes_on_the_results": {"notes": ["Part of Ta 5d lies far down, among the s bands, which pull its lower mark down to −11.1 eV, and can pull its centre too, which comes out at −4.66 eV, so neither is given as a value.", "Within 1.5 eV of the Fermi level the density of states, per eV and atom and averaged over about 0.1 eV, is highest (1.31) at +1.45 eV. Within 1.5 eV of the Fermi level it is lowest (0.023) at −1.30 eV.", "The remaining notes are on the crystal's structure and ground state.", "Another structure of this formula, a measured one (COD 4343774) in space group P6_3/mmc, lies 63 meV per atom below the crystal."]}, "run_times": {"this_property": ["Our DFT code, r²SCAN single point with density of states, 2 runs (5 atoms, 7×7×7 k-mesh, 14×14×14 k-mesh for the density of states): 8 to 18 s each on 4 vCPUs.", "Of these, the runs added for the analysis of the shells (methods run: r²SCAN) used 72 vCPU-seconds.", "Of these, the runs added for the analysis of the Fermi level (methods run: r²SCAN) used 32 vCPU-seconds.", "A calculation may also rest on runs that weren't added for it."]}}